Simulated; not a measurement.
{"material": "amorphous InGaZnO₄", "defect": "Co in place of Ga", "method": "These results are calculated by density functional theory, in the hybrid HSE06 unless a key names another functional. The film is modelled by 6 periodic cells, with no surface, which were chosen from 8 for a low energy and a wide gap. First the learned potential PET-MAD-S 1.6 quenched them from the melt at about 60 K/ps, with springs to keep hot anions from pairing. r²SCAN then aged each by keeping whichever of over 100 local disturbances lowered it, and r²SCAN+rVV10 relaxed it to zero stress. Plain r²SCAN then relaxed its atoms once more. Each site is a random Ga atom of a cell. The film only relaxes about the defect, and isn't melted or annealed with it, so an impurity that was there during growth may be bonded otherwise. Our plane-wave PAW DFT code relaxed each charge at fixed volume and spin, first in r²SCAN (500 eV) from distorted starts and from the neighbouring charges' structures, and then in HSE06 (450 eV) from the best of those, at the k-point (¼, ¼, ¼), with Γ too for the band edges. Spin–orbit coupling and zero-point motion are left out. Charged cells have Kumagai and Oba's correction, and vertical levels that of Gake et al., both in our own code, with the film's dielectric constants from perturbation theory in r²SCAN, at Γ in one to three of its cells.", "known_error": "In our tests, mostly on vacancies, H and main-group guests in oxides and nitrides, a site's thermodynamic level in HSE06 moved by 0.05 eV in VASP at the same structures (root mean square), by 0.2 in a cell four times as large, and by 0.2 with 60% more starts, which moved a mean of six sites by 0.1. Most hardly moved, and a few by 1 eV or more. Those starts moved HSE06's vertical levels by 0.4 eV, and formation energies in both HSE06 and r²SCAN by 0.2, apart from two sites in Si₃N₄. Where we compared them, HSE06's gaps of such cells lay from about 1.5 eV under measured ones (SiO₂ and AlN) to about 1 over (Nb₂O₅), so whether a level near an edge is in a real film's gap isn't settled.", "check_against_measurements": "In HSE06, eleven vertical levels in amorphous oxides were 0.9 eV from measured absorption, photoemission and detrapping energies (root mean square), which misses our bar of 0.6, though an absorption also has the attraction that these leave out. The error in a change was 1.2 eV, against 2.1 for predicting none. HSE06's thermodynamic levels in two silicate glasses failed against redox potentials in melts: under 80% of pairs were in order, and changes were worse than predicting none. A melt compensates each charge and these cells don't, and the errors follow the defect's charge, by about 1 eV for each unit.", "definitions": "A level is the Fermi level at which two relaxed charges are equal in energy, whatever barrier lies between them. A vertical level keeps the atoms of its first charge, and has no attraction between electron and hole. Each method's edges are its own highest filled and lowest empty levels of the same cell with nothing added. They can be tail states, and they and the film's own traps can lie on the miscoordinated atoms that a fast quench leaves. U is the level at which a charge gains an electron less that at which it loses one. It is given only at sites where every carrier is on or beside the defect, and the spin on the Co changes in both steps with no bond between anions made or broken, so its mean needn't be the difference of the mean levels. A carrier counts as spread if under about half of it lies in a sphere of 15 atoms' volume. So small a cell can't hold a shallow, hydrogen-like state. A state with no unpaired electron is spin-restricted. Each method has its own state of each charge, which is the lowest that it found, except that one with a spread carrier has to be 0.7 eV lower to count, and one with a carrier trapped elsewhere 0.5 eV. Charges that weren't tried can be lower, as the film itself can trap further carriers. A bond is any contact within 0.45 Å of the covalent radii's sum that no third atom bridges at over 80°. Formation energies have the Fermi level at the method's own valence edge, and exchange atoms with fcc Co and α-Ga. They leave out what the glass itself gained, where undoing the defect shows a gain. If the Co held all the change, its formal valence would be the charge plus 3. An atom's spin or share is that in its Voronoi cell.", "charges_tried": ["+1", "0", "−1", "−2"], "site": "1 of 6", "place_angstrom": [4.98, 7.7, 8.51], "bonds_of_the_Ga_that_was_there_in_r2scan": "O at 1.93, O at 1.93, O at 1.98, O at 1.99, O at 2.05, O at 2.07 Å", "the_host_cells_atoms_by_number_of_bonds_in_r2scan": {"Ga": {"4": 6, "5": 8, "6": 1}, "In": {"5": 6, "6": 9}, "O": {"2": 1, "3": 20, "4": 38, "5": 1}, "Zn": {"4": 11, "5": 3, "6": 1}}, "structure_before_relaxing_made_from_the_r2scan_host": {"lattice_angstrom": [[10.942, -0.154, -0.306], [-0.154, 10.827, 0.158], [-0.302, 0.157, 10.75]], "positions_angstrom": {"Ga1": [3.92, 10.62, 8.98], "Ga2": [4.67, 2.75, 1.48], "Ga3": [8.18, 0.43, 5.32], "Ga4": [5.01, 9.77, 6.33], "Ga5": [0.41, 10.18, 9.8], "Ga6": [7.88, 6.59, 10.1], "Ga7": [2.89, 10.76, 1.01], "Ga8": [5.82, 5.01, 3.67], "Ga9": [0.45, 5.38, 10.34], "Ga10": [8.26, 3.6, 6.56], "Ga11": [8.92, 6.56, 2.73], "Ga12": [6.26, 7.88, 3.9], "Ga13": [7.44, 6.81, 6.64], "Ga14": [8.37, 9.06, 1.46], "In15": [-0.2, 1.94, 5.29], "In16": [5.55, 2.37, 5.08], "In17": [5.66, 10.84, 2.97], "In18": [5.35, 5.43, 0.11], "In19": [1.69, 7.91, 7.05], "In20": [1.86, 0.28, 6.72], "In21": [2.35, 1.67, 3.27], "In22": [3.07, 6.03, 2.58], "In23": [0.12, 4.09, 2.6], "In24": [2.75, 7.51, -0.29], "In25": [2.45, 4.02, 5.53], "In26": [0.57, 8.9, 2.4], "In27": [7.82, 9.44, 8.82], "In28": [8.68, 3.73, 10.2], "In29": [10.15, 1.23, 0.97], "O30": [9.84, 9.07, 9.24], "O31": [10.08, 5.34, 3.38], "O32": [4.79, 6.64, 4.02], "O33": [7.09, 9.92, 10.76], "O34": [3.82, 6.34, 9.24], "O35": [3.52, 3.52, 7.54], "O36": [9.29, 3.31, 8.1], "O37": [1.39, 9.42, 11.23], "O38": [9.79, 8.13, 3.26], "O39": [4.58, 4.26, 5.17], "O40": [9.6, 5.67, 9.81], "O41": [1.33, 4.12, 9.21], "O42": [6.87, 3.57, 4.03], "O43": [8.33, 0.29, 7.45], "O44": [0.33, 1.56, 7.42], "O45": [2.93, 1.9, 1.26], "O46": [1.66, 6.07, 0.93], "O47": [4.3, 7.04, 1.15], "O48": [4.81, 9.42, 4.46], "O49": [6.53, 3.07, 7.01], "O50": [3.78, 11.0, 7.17], "O51": [2.11, 4.25, 3.4], "O52": [8.77, 2.26, 5.42], "O53": [2.21, -0.34, 2.62], "O54": [9.93, 10.03, 1.48], "O55": [2.04, 1.89, 5.3], "O56": [8.43, 5.36, 6.09], "O57": [6.29, 0.52, 5.81], "O58": [7.02, 4.96, 10.36], "O59": [2.82, 0.84, 9.75], "O60": [5.72, 6.28, 7.21], "O61": [6.14, 7.41, 10.08], "O62": [4.22, 3.69, 10.53], "O63": [6.76, 8.94, 2.45], "O64": [2.45, 5.96, 6.43], "O65": [1.06, 6.87, 9.0], "O66": [7.18, 8.17, 5.47], "O67": [4.83, 4.52, 2.15], "O68": [5.95, 9.24, 7.88], "O69": [6.26, 1.79, 1.43], "O70": [7.18, 6.3, 3.23], "O71": [4.48, 1.68, 3.42], "O72": [1.47, 9.47, 5.53], "O73": [0.13, 1.08, 10.25], "O74": [8.47, 7.42, 11.72], "O75": [7.66, 0.65, 3.5], "O76": [-0.36, 7.47, 6.56], "O77": [9.75, 10.63, 5.23], "O78": [3.97, 8.96, 9.68], "O79": [1.44, 9.65, 8.36], "O80": [11.18, 1.84, 2.84], "O81": [5.44, 1.08, 9.13], "O82": [4.58, 10.18, 1.33], "O83": [0.31, 4.06, 5.92], "O84": [2.0, 7.68, 3.3], "O85": [8.15, 7.33, 8.29], "O86": [9.11, 3.06, 1.6], "O87": [3.84, 8.24, 6.88], "O88": [8.72, 1.49, -0.64], "O89": [0.32, 3.55, 0.58], "Zn90": [0.23, 3.51, 7.78], "Zn91": [1.79, 2.4, -0.31], "Zn92": [9.68, 1.3, 8.42], "Zn93": [5.19, 4.44, 7.19], "Zn94": [7.72, 2.47, 2.73], "Zn95": [6.65, 0.99, 10.67], "Zn96": [2.66, 5.19, 8.29], "Zn97": [6.65, 1.21, 7.69], "Zn98": [10.31, 8.85, 5.02], "Zn99": [5.57, 8.6, 0.63], "Zn100": [10.29, 5.62, 5.32], "Zn101": [4.0, 2.49, 9.1], "Zn102": [2.89, 9.17, 4.14], "Zn103": [4.2, 6.64, 5.83], "Zn104": [10.15, 7.34, 8.29], "Co105": [4.98, 7.7, 8.51]}}, "gap_in_hse06_ev": 2.77, "gap_in_r2scan_ev": 1.57, "levels": [{"charges": "+1/0", "above_valence_edge_in_hse06_ev": 0.9, "below_conduction_edge_in_hse06_ev": 1.87, "above_valence_edge_in_r2scan_ev": 0.51}, {"charges": "0/−1", "above_valence_edge_in_hse06_ev": 2.53, "below_conduction_edge_in_hse06_ev": 0.24, "above_valence_edge_in_r2scan_ev": 2.31}, {"charges": "−1/−2", "above_valence_edge_in_hse06_ev": null, "below_conduction_edge_in_hse06_ev": null, "notes_on_hse06": ["Here there is no value, as a carrier is spread over the cell at charge −2."]}], "vertical_levels": [{"from_charge": "+1", "to_charge": "0", "above_valence_edge_in_hse06_ev": 1.62, "below_conduction_edge_in_hse06_ev": 1.15}, {"from_charge": "0", "to_charge": "+1", "above_valence_edge_in_hse06_ev": 0.24, "below_conduction_edge_in_hse06_ev": 2.53}, {"from_charge": "−1", "to_charge": "0", "above_valence_edge_in_hse06_ev": 1.25, "below_conduction_edge_in_hse06_ev": 1.52}], "u_by_charge_in_hse06_ev": {"0": 1.63}, "states_in_hse06": [{"charge": "+1", "unpaired_electrons": 1, "carriers": "on or beside the defect", "lowest_of_the_charges_tried_at_fermi_levels": "below 0.90 eV", "formation_energy_in_r2scan_ev": 1.47, "correction_included_in_hse06_ev": 0.15, "bonds_of_the_added_Co": "O at 1.80, O at 1.84, O at 1.86, O at 1.91, O at 1.91, O at 1.96 Å", "atoms_with_most_spin": [{"atom": "Co105", "spin": 1.03}], "other_minima": [{"uncorrected_energy_over_this_in_hse06_ev": 0.39, "unpaired_electrons": 3}], "unpaired_electrons_tried_in_either_method": [1, 3, 5], "starts": {"HSE06": 2, "r²SCAN": 11}, "largest_force_ev_per_angstrom": 0.018}, {"charge": "0", "unpaired_electrons": 0, "carriers": "on or beside the defect", "lowest_of_the_charges_tried_at_fermi_levels": "above 0.90 eV and below 2.53 eV", "formation_energy_in_r2scan_ev": 1.98, "bonds_of_the_added_Co": "O at 1.87, O at 1.89, O at 1.89, O at 1.94, O at 1.94, O at 2.02 Å", "other_minima": [{"uncorrected_energy_over_this_in_hse06_ev": 0.27, "unpaired_electrons": 4}, {"uncorrected_energy_over_this_in_hse06_ev": 0.31, "unpaired_electrons": 2}], "unpaired_electrons_tried_in_either_method": [0, 2, 4], "starts": {"HSE06": 3, "r²SCAN": 12}, "largest_force_ev_per_angstrom": 0.022}, {"charge": "−1", "unpaired_electrons": 3, "carriers": "on or beside the defect", "lowest_of_the_charges_tried_at_fermi_levels": "above 2.53 eV", "formation_energy_in_r2scan_ev": 4.29, "correction_included_in_hse06_ev": 0.13, "bonds_of_the_added_Co": "O at 2.02, O at 2.05, O at 2.08, O at 2.10, O at 2.16, O at 2.20 Å", "atoms_with_most_spin": [{"atom": "Co105", "spin": 2.72}], "other_minima": [{"uncorrected_energy_over_this_in_hse06_ev": 0.68, "unpaired_electrons": 1}], "unpaired_electrons_tried_in_either_method": [1, 3], "starts": {"HSE06": 2, "r²SCAN": 11}, "largest_force_ev_per_angstrom": 0.05, "relaxed_positions_of_atoms_that_moved_over_0.15_angstrom": {"O61": [6.15, 7.37, 10.25], "O68": [5.85, 9.47, 7.97]}}, {"charge": "−2", "unpaired_electrons": 4, "carriers": "some spread over the cell", "bonds_of_the_added_Co": "O at 2.03, O at 2.05, O at 2.07, O at 2.10, O at 2.15, O at 2.20 Å", "atoms_with_most_spin": [{"atom": "Co105", "spin": 2.72}], "other_minima": [{"uncorrected_energy_over_this_in_hse06_ev": 0.0, "unpaired_electrons": 2}, {"uncorrected_energy_over_this_in_hse06_ev": 1.01, "unpaired_electrons": 0}], "unpaired_electrons_tried_in_either_method": [0, 2, 4], "starts": {"HSE06": 6, "r²SCAN": 15}, "largest_force_ev_per_angstrom": 0.028, "relaxed_positions_of_atoms_that_moved_over_0.15_angstrom": {"Ga1": [4.07, 10.58, 8.96], "O61": [6.15, 7.37, 10.25], "O68": [5.85, 9.47, 7.97]}}]}